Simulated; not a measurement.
{"formula": "Ti3Ni3Pd", "space_group": "P6_3/m", "property": "relaxed structure and formation energy", "method": {"name": "r²SCAN", "program": "dft", "known_error": "On alloys and other crystals with few anions or none in our tests, it missed measured formation enthalpies by 0.05 eV per atom and volumes by 1.5% on average. Its competing phases and elements may have used any of our builds. Put on one zero, their energies agreed within 0.13 meV per atom in nine of ten, but about one magnetic run in fifty ended in another state."}, "notes": ["A learned potential took the relaxation's first steps, and DFT finished it. No distortion of lower symmetry was looked for, except any that an order of spins or orbitals brings, so the crystal may be unstable against one.", "The hull is built from a list of measured and predicted phases of these elements, in the same method. Most of those were relaxed by a learned potential and then loosely by DFT, which in a few left the potential's cell as it was.", "In our tests the cohesive energies of 22 transition metals missed by 0.4 eV per atom on average, and a compound carries its elements' errors in proportion.", "The states at the Fermi level are averaged over about 0.1 eV.", "The formation energy is relative to ω-Ti (lower in r²SCAN than its usual form), ferromagnetic fcc Ni and fcc Pd (ferromagnetic in r²SCAN, unlike the real metal; the moments lower that metal by about 10 meV per Pd atom).", "Our list of phases has no other structure of this formula, so none was compared."], "structure": {"cell": {"a": 7.084, "c": 4.349}, "sites": [["Ti", "6h", 0.429, 0.0873, 0.25], ["Ni", "6h", 0.0395, 0.8179, 0.25], ["Pd", "2c", "1/3", "2/3", 0.25]], "relaxed_in": "r²SCAN", "before_relaxation": {"source": "a calculated one from the Alexandria database", "space_group": "P6_3/m", "cell": {"a": 7.144, "c": 4.382}, "sites": [["Ti", "6h", 0.4305, 0.0869, 0.25], ["Ni", "6h", 0.0398, 0.8169, 0.25], ["Pd", "2c", "1/3", "2/3", 0.25]]}}, "values": {"formation_energy_eV_per_atom": -0.383, "energy_above_hull_meV_per_atom": 86, "cohesive_energy_eV_per_atom": 4.97, "band_gap_eV": 0.0, "states_at_fermi_level_per_eV_per_atom": 0.94, "unenhanced_sommerfeld_coefficient_mJ_per_K2_per_mol_of_atoms": 2.22, "density_g_per_cm3": 7.49, "volume_Å3_per_atom": 13.5, "magnetic_order": "none", "dimensions_of_bonding": 3, "is_polar": false, "nearest_neighbours_Å": {"Ti–Ni": 2.37, "Ti–Pd": 2.71}, "neighbours": {"Ti": "5 Ni (4 at 2.37 to 2.55 and 1 at 3.03 Å), 3 Pd (1 at 2.71 and 2 at 2.77 Å) and 4 Ti (2 at 2.92 and 2 at 2.97 Å) [anticuboctahedron]", "Ni": "5 Ti (4 at 2.37 to 2.55 and 1 at 3.03 Å), 6 Ni (2 at 2.51 and 4 at 2.61 Å) and 1 Pd at 2.78 Å [anticuboctahedron]", "Pd": "9 Ti (3 at 2.71 and 6 at 2.77 Å) and 3 Ni at 2.78 Å [anticuboctahedron]"}, "lowest_mixture_of_other_formulas": [{"formula": "Ti2Ni2Pd", "space_group": "P4/mbm", "share_of_atoms": 0.714, "formation_energy_eV_per_atom": -0.498, "structure_is_from": "Alexandria"}, {"formula": "TiNi", "space_group": "Cmcm", "share_of_atoms": 0.286, "formation_energy_eV_per_atom": -0.4, "structure_is_from": "the Materials Project"}], "energy_above_that_mixture_meV_per_atom": 86}, "notes_on_the_results": {"notes": ["No lower state came from starting with parallel or opposed spins."]}, "run_times": {"relaxation_and_ground_state": ["The learned potential PET-OMat, first guess at the structure, which DFT may not use (14 atoms): 9 s on 4 vCPUs (AMD EPYC).", "r²SCAN single point, 12 runs (14 atoms): from 13 s (200 k-points, light settings) to 54 s (200 k-points, spin-polarised, light settings) on 4 vCPUs (Intel Xeon), summing to 6.8 min.", "r²SCAN single point, 6 runs: from 16 s (14 atoms, 588 k-points) to 48 s (14 atoms, 200 k-points, spin-polarised, light settings) on 16 vCPUs, summing to 2.9 min.", "r²SCAN relaxation (14 atoms, 243 k-points, 5 steps): 16 s on 16 vCPUs (Intel Xeon).", "r²SCAN single point with band energies (14 atoms, 324 k-points, bands at 168 k-points): 17 s on 16 vCPUs (Intel Xeon).", "Together these used 83 vCPU-minutes."]}}